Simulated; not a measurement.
{"formula": "La6MnBi2", "space_group": "P-62m", "property": "electric field gradients and quadrupole couplings", "method": {"name": "r²SCAN+rVV10", "program": "dft", "known_error": "In our tests on 74 crystals, none a known magnet or with a U, 83 quadrupole couplings lay typically 10% from the measured ones, but small ones can be far off, and in four salts with nearly degenerate d orbitals Fe's Mössbauer splittings were mostly 1.6 to 3 times too large."}, "notes": ["The gradients are for atoms at rest. Vzz is the tensor's principal value of largest size. A coupling is the size of eQVzz/h, for the isotope's tabulated quadrupole moment Q (Stone, IAEA, INDC(NDS)-0833, 2021, and for Bi arXiv:2503.19488). A site's number counts its element's sites in the structure's order. The gradients are calculated with harder PAW data than usual, which can change the gradients at elements other than Bi by about a tenth.", "Spin–orbit coupling is left out, which can move the gradients at and beside Bi. In our tests it moved some heavy elements' by next to nothing, and Bi's in Bi₂Se₃ by over half.", "The gradients are those of the magnetic state, whose order, uneven filling of the orbitals or slight distortion can give a site a gradient or an asymmetry that the structure's symmetry forbids. Where it makes a site's atoms differ, the largest is given. An NQR line leaves out the hyperfine field of that order, which would split it.", "The remaining notes are on the crystal's structure and ground state.", "r²SCAN+rVV10 can give a metal moments that are too large, or that the real one lacks, and can choose the wrong order."], "caution": "Some of these results are doubtful; see the notes after them.", "structure": {"cell": {"a": 8.745, "c": 4.593}, "sites": [["La", "3f", 0.4104, 0, 0], ["La", "3g", 0.7602, 0, 0.5], ["Mn", "1a", 0, 0, 0], ["Bi", "2d", "1/3", "2/3", 0.5]], "relaxed_in": "r²SCAN+rVV10", "starting_structure": "a calculated one from the Alexandria database"}, "values": {"sites": {"La1": {"Vzz_1e21_V_per_m2": 1.56, "asymmetry": 0.63, "isotope": "139La", "quadrupole_coupling_size_MHz": 7.78, "highest_NQR_line_MHz": 1.6}, "La2": {"Vzz_1e21_V_per_m2": 1.77, "asymmetry": 0.96, "isotope": "139La", "quadrupole_coupling_size_MHz": 8.82, "highest_NQR_line_MHz": 1.7}, "Mn": {"Vzz_1e21_V_per_m2": 0.76, "asymmetry": 0.0, "isotope": "55Mn", "quadrupole_coupling_size_MHz": 6.09, "highest_NQR_line_MHz": 1.83}, "Bi": {"Vzz_1e21_V_per_m2": 3.39, "asymmetry": 0.0, "Vzz_axis": "along c", "isotope": "209Bi", "quadrupole_coupling_size_MHz": 34.6, "highest_NQR_line_MHz": 5.76}}}, "ground_state": {"method": "r²SCAN+rVV10", "program": "dft", "energy_above_hull_meV_per_atom": 24, "magnetic_order": "ferrimagnetic"}, "notes_on_the_results": {"notes": ["By Löwdin's projections, Bi's p orbital along the axis of Vzz holds 1.27 electrons, and the two across it 1.26 each on average. These counts move charge from anions to cations, so they compare only between sites with like neighbours, and to about 0.03 electron. In our tests an imbalance of under 0.2 electron followed the gradient poorly.", "At La1, La2 and Mn, a coarser mesh of k-points may change the gradient by up to a quarter, or by 0.04 × 10²¹ V/m² where it is small.", "Where the asymmetry is near 1, Vzz's sign and axis say little."]}, "run_times": {"this_property": ["r²SCAN+rVV10 single point with electric field gradients, 2 runs (9 atoms, spin-polarised, 800 eV cutoff): 3.8 min (896 k-points) and 5.0 min (1,800 k-points) on 16 vCPUs (AMD EPYC).", "r²SCAN+rVV10 single point (9 atoms, 528 k-points, spin-polarised): 75 s on 16 vCPUs (AMD EPYC).", "Together these used 2.7 vCPU-hours."]}}